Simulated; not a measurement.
{"formula": "Nb3SBr7", "space_group": "P3m1", "property": "piezoelectric response", "method": {"name": "r²SCAN+rVV10, from the Berry phases and stresses of strained cells, the Born charges and the vibrations at Γ, at 0 K, with the response to a field in r²SCAN", "program": "dft", "known_error": "In our tests of r²SCAN on three crystals like wurtzite, d₃₃ was 2 to 20% from the measured one, and a soft crystal's coefficients, or those whose electrons' and atoms' parts largely cancel, can be much further off."}, "notes": ["The coefficients are the independent ones of one domain, in Voigt's notation, with x along a and y in the plane of a and b. e is for a held strain, and d for a free crystal. Both change sign in the inverted crystal."], "caution": "Some of these results are doubtful; see the notes after them.", "structure": {"cell": {"a": 7.114, "c": 6.32}, "sites": [["Nb", "3d", 0.1347, 0.8653, 0], ["S", "1a", 0, 0, 0.2729], ["Br", "1b", "1/3", "2/3", 0.7775], ["Br", "3d", 0.5017, 0.4983, 0.2283], ["Br", "3d", 0.8308, 0.1692, 0.7324]], "relaxed_in": "r²SCAN+rVV10", "starting_structure": "a calculated one from the Materials Project"}, "values": {"largest_longitudinal_e_C_per_m2": 0.22, "largest_longitudinal_d_pC_per_N": 6.3, "largest_shear_d_pC_per_N": 6.4, "size_of_hydrostatic_d_pC_per_N": 5.0, "largest_longitudinal_g_mV_m_per_N": 134, "largest_thickness_coupling_k2_percent": 2.7, "largest_shear_thickness_coupling_k2_percent": 1.9, "largest_clamped_film_e31f_C_per_m2": 0.17, "largest_harvesting_figure_GPa": 0.4, "e_C_per_m2": {"e15": 0.03, "e22": 0.12, "e31": -0.03, "e33": 0.22}, "d_pC_per_N": {"d15": 4.6, "d22": 1.7, "d31": -0.7, "d33": 6.3}, "elastic_constants_GPa": {"C11": 107, "C12": 29.9, "C13": 9.9, "C33": 36.2, "C44": 8.8, "C14": 2.2}}, "ground_state": {"method": "r²SCAN+rVV10", "program": "dft", "energy_above_hull_meV_per_atom": 0, "magnetic_order": "none"}, "notes_on_the_results": {"notes": ["The longitudinal e is largest in size along c, at +0.22 C/m². Of that, +0.20 comes from the electrons with the atoms held, and +0.02 from the atoms' shifts.", "A plate's most nearly longitudinal thickness vibration has a coupling k² of up to 2.7%, with the plate's normal along c. Along it, the static permittivity with the cell held is 5.2, and the stiffness against stretching is 36 GPa. A shear thickness vibration's k² is up to 1.9%, with the normal along (x, y, z) = (0.00, −0.54, 0.84). Its motion is along (x, y, z) = (0.00, 0.50, 0.87), with an e of 0.16 C/m² in size and a stiffness at zero field of 23.1 GPa. The static permittivity along that normal is 6.4.", "In a film that its substrate holds in the plane, the transverse coefficient e₃₁,f, which is the charge on its faces for a stretch in the plane, is up to 0.17 C/m² in size, with the film's normal along (x, y, z) = (0.00, 0.94, 0.34). With that normal, e₃₁,f is −0.17 C/m² for a stretch along (x, y, z) = (1.00, 0.00, 0.00), against +0.01 for one across that. Of the −0.17, −0.15 comes from the electrons with the atoms held, and −0.02 from the atoms' shifts. The harvesting figure e₃₁,f²/ε is up to 0.40 GPa, with the normal along (x, y, z) = (0.00, 0.83, 0.56), where the film's relative permittivity is 8.1.", "In size, the largest longitudinal d is 6.3 pC/N, along c. The largest voltage coefficient g of a plate with electrodes on its faces, which is d over the free crystal's permittivity, both along its normal, is 134 mV m/N, along c. The largest shear coefficient of any cut is 6.4 pC/N in size, with the field along (x, y, z) = (0.00, −0.81, 0.58), and the shear in a plane that contains the field. The hydrostatic coefficient, which is the polarisation that an equal pressure on all sides gives, is 5.0 pC/N in size. For a field along the polar axis, in whichever sense gives the larger result, the least of the three principal strain coefficients is −0.7 pC/N. That is no further from zero than its error of 0.8 pC/N, so its sign isn't settled.", "The remaining notes are on the crystal's structure and ground state.", "At its size, the gap in r²SCAN+rVV10 is typically 20 to 40% too narrow, by our tests, and can be under half the real one."]}, "run_times": {"this_property": ["r²SCAN+rVV10 finite-difference Γ-point phonons with their ground state (11 atoms, 5×5×5 k-mesh): 69 s on 16 vCPUs (AMD EPYC).", "r²SCAN DFPT permittivity and Born charges with their ground state (11 atoms, 5×5×5 k-mesh, further k-points of its own for the field's response): 13 s on 16 vCPUs (AMD EPYC).", "r²SCAN+rVV10 single point with Berry-phase polarisation, 5 runs (11 atoms, 7×7×7 k-mesh): 8 to 18 s each on 16 vCPUs (AMD EPYC), summing to 70 s.", "Together these used 41 vCPU-minutes."]}}